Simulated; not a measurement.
{"formula": "Tl2BaCr2O8", "space_group": "R-3m", "property": "band gap", "method": {"name": "HSE06, without phonons or spin–orbit coupling, but for the values that name the coupling", "program": "dft", "known_error": "We have no test on chromates, and in our tests on 35 oxides of other early transition metals with wide gaps, HSE06 lay 1.0 eV above the measured edge of absorption on average."}, "notes": ["The chromate ion also absorbs light below this gap, by an excitation within the ion, so the gap is no edge of absorption.", "HSE06's band edges were sought on its k-mesh, at points where the ground state's bands lie at or near their edges, and where its own levels pointed to a narrower gap. So a place that symmetry doesn't fix is usually taken from those bands, and is only rough.", "The change that spin–orbit coupling makes to the gap is from HSE06 made self-consistent with it.", "Coordinates of k are in the reciprocal axes of the conventional cell."], "values": {"band_gap_eV": 3.55, "gap_type": "indirect", "valence_top_at": "zone-boundary point k = (0.5, 0, 0.5)", "conduction_bottom_at": "near k = (0, 0.19, 0.27)", "least_direct_gap_eV": 3.59, "least_direct_gap_at": "zone-boundary point k = (0.5, 0, 0.5)", "band_gap_with_spin_orbit_eV": 3.52, "least_direct_gap_with_spin_orbit_eV": 3.55}, "structure": {"cell": {"a": 5.758, "c": 22.205}, "sites": [["Tl", "6c", 0, 0, 0.2007], ["Ba", "3a", 0, 0, 0], ["Cr", "6c", 0, 0, 0.403], ["O", "6c", 0, 0, 0.3293], ["O", "18h", 0.1556, 0.8444, 0.5724]], "relaxed_in": "r²SCAN", "starting_structure": "a calculated one from the Materials Cloud three-dimensional crystals database, as copied in the data set Massive Atomic Diversity"}, "ground_state": {"method": "r²SCAN", "program": "dft", "energy_above_hull_meV_per_atom": 0, "band_gap_eV": 2.73, "band_gap_with_spin_orbit_eV": 2.7, "magnetic_order": "none"}, "run_times": {"this_property": ["HSE06 single point with band energies, 2 runs (13 atoms, bands at 2 k-points): 41 s (49 k-points) and 43 s (25 k-points) on 16 vCPUs (Intel Xeon).", "HSE06+SOC single point with band energies (13 atoms, 25 k-points, bands at 2 k-points): 2.8 min on 16 vCPUs (Intel Xeon).", "Together these used 67 vCPU-minutes."]}}